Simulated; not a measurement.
{"formula": "Ba2IrO4", "space_group": "I4/mmm", "property": "pair of antisites", "of": {"defect": "Ba and Ir on each other's sites", "ends_as": "another defect, in which an exchanged atom lies far from the site that it was given", "charge": 0}, "method": {"name": "r²SCAN supercell, relaxed in a fixed cell", "program": "dft", "known_error": "It wasn't checked against measurement; in seven tests a larger cell changed it by up to 0.34 eV, and may change it by more where the two atoms aren't neighbours or leave their sites."}, "notes": ["Two nearby atoms of unlike elements, from among Ba and Ir, were exchanged in a ferromagnetic supercell of 63 atoms that repeats every 10.8 Å, and all atoms were relaxed in the fixed cell.", "The values leave out spin–orbit coupling.", "The remaining notes are on the crystal's structure and ground state.", "Without a U, r²SCAN can turn an insulating oxide or halide with moments into a metal.", "The magnetic orders were compared without spin–orbit coupling, which is strong on Ir, and can change which is lowest.", "r²SCAN can give a metal moments that are too large, or that the real one lacks, and can choose the wrong order."], "caution": "Some of these results are doubtful; see the notes after them.", "values": {"energy_to_exchange_two_nearby_atoms_eV": 5.79}, "structure": {"cell": {"a": 4.013, "c": 13.364}, "sites": [["Ba", "4e", 0, 0, 0.3547], ["Ir", "2a", 0, 0, 0], ["O", "4c", 0, 0.5, 0], ["O", "4e", 0, 0, 0.1544]], "relaxed_in": "r²SCAN", "starting_structure": "a calculated one from the Materials Project"}, "ground_state": {"method": "r²SCAN", "program": "dft", "energy_above_hull_meV_per_atom": 14, "magnetic_order": "ferromagnetic", "kind_of_order_is_decided_in_this_method": false}, "notes_on_the_results": {"notes": ["The pair is Ba–Ir (3.44 Å), whose exchange takes 5.79 eV.", "The exchanged Ir ends 1.1 Å from the site that it was given, so the energy is that of what the swap turns into, and not of a plain pair of antisites. The distances that shorten by 0.4 Å or more, to under 3.6 Å, are 1 Ba–O from 2.84 to 2.43 Å, 1 Ba–Ir from 4.01 to 3.14 Å, 1 Ba–Ir from 3.99 to 3.24 Å, 1 Ir–O from 2.68 to 1.92 Å, 2 Ir–O from 2.84 to 1.95 Å, 1 Ba–Ir from 3.99 to 3.50 Å and 10 more, which may include new bonds. Besides, 1 Ir, 1 Ba and 2 O move by 0.6 to 1.4 Å.", "The exchanged atoms' moments: Ir +0.0 μB, against +0.3 on its own site. Each is counted in a sphere whose size follows the atom's shortest bond, so part of a change can come from that. It changes the crystal's net moment by +1.30 μB.", "A learned potential (PET-OMat) gave DFT its first guess. It also pushed the atoms around this pair to look for other minima, and the lowest that it reached in that way led DFT to the form that counts.", "The remaining notes are on the crystal's structure and ground state.", "The magnetic order is undecided, since the lowest states are too close to rank with confidence.", "Spin–orbit coupling takes the ground state's largest spin moment from 0.41 to 0.21 μB."]}, "run_times": {"this_property": ["The learned potential PET-OMat, relaxations of a supercell with an antisite pair (63 atoms, 1 defect position): 56 s on 16 vCPUs (Intel Xeon).", "r²SCAN relaxation in a fixed cell, 2 runs (63 atoms, 16 k-points, spin-polarised): 20 min (13 steps) and 22 min (4 steps) on 16 vCPUs.", "r²SCAN single point, 3 runs (spin-polarised): from 14 s (7 atoms, 1,728 k-points) to 3.4 min (63 atoms, 16 k-points) on 16 vCPUs (AMD EPYC), summing to 6.8 min.", "r²SCAN single point (7 atoms, 144 k-points, spin-polarised): 9 s on 4 vCPUs (AMD EPYC).", "r²SCAN single point (63 atoms, 192 k-points, spin-polarised): 33 min on 32 vCPUs (AMD EPYC).", "Together these used 31 vCPU-hours.", "Its runs, timed or not, include those on the perfect crystal."]}}